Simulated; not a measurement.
{"formula": "SnO2", "space_group": "P4_2/mnm", "property": "the optical frequencies, with the atoms that move in each", "method": {"name": "lattice dynamics at Γ, starting from the crystal as relaxed in r²SCAN0", "program": "our DFT code", "run_in": "r²SCAN0", "as_run": ["Our DFT code calculated the vibrations at Γ by perturbation theory in r²SCAN0, for the relaxed crystal."], "in_general": "The harmonic frequencies at the zone centre of the primitive cell are calculated in the ground state's own method and magnetic order, for a metal or an insulator. They leave out the longitudinal shift, anharmonicity and the rest of the zone, so they can't show that a crystal is stable. Against 15 or more crystals' measurements, r²SCAN's and HSE06's highest frequency was typically 2 or 3% off, more if soft. Our DFT code gives the force constants, or VASP the forces on displaced atoms, from which our own scripts take them. The scripts impose the crystal's symmetry and the acoustic sum rule, and find the modes."}, "notes": ["Our DFT code calculated the vibrations at Γ by perturbation theory in r²SCAN0, for the relaxed crystal."], "structure": {"cell": {"a": 4.72, "c": 3.172}, "sites": [["Sn", "2a", 0, 0, 0], ["O", "4f", 0.3058, 0.3058, 0]], "relaxed_in": "r²SCAN0", "starting_structure": "a measured one from the Crystallography Open Database"}, "values": {"lowest_optical_vibration_at_Γ_in_cm⁻¹": 131, "highest_vibration_at_Γ_without_the_longitudinal_shift_in_cm⁻¹": 808}, "notes_on_the_results": {"notes": ["Optical vibrations at Γ in cm⁻¹, each with the element that has the largest share of its kinetic energy: 131 (100% O), 159 (92% Sn), 259 (×2, 67% O), 298 (×2, 82% Sn), 402 (100% O), 479 (79% O), 483 (×2, 100% O), 588 (92% O), 627 (×2, 93% O), 648 (100% O), 808 (100% O). In a polar crystal these are the transverse frequencies.", "Each element's frequency in cm⁻¹, if one of its atoms moved in every primitive cell, all in step, with the other atoms held, as a root mean square over sites and directions: Sn 239 and O 506. That leaves out the forces between an atom and its own copies, the nearest 3.2 Å away, so an atom that moved alone could be far faster. The root mean square of all the frequencies at Γ, with the three acoustic ones as zero, is 436 cm⁻¹."]}, "run_times": {"this_calculation": ["Our DFT code, r²SCAN0 DFPT Γ-point phonons with their ground state (6 atoms, 250 k-points): 9.2 min on 16 vCPUs (Intel Xeon)."]}}